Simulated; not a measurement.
{"material": "an amorphous solid of 21.0% Se, 79.0% Te by atoms", "nominal_atomic_percent": {"Se": 21.0, "Te": 79.0}, "how_its_cells_were_made": "A learned potential (a NEP) cooled 6 melts of about 100 atoms (starting temperature 1200 K) at 0.7 K/ps, under 0.3 GPa, and another, PET-MAD, annealed them. VASP, in r²SCAN+rVV10 without spin, then relaxed each glass's atoms and volume at 0 K. The melts were cooled under a load, which was chosen to bring six trial glasses near their measured densities. So fast a quench leaves more disorder than a real glass has, and the composition may really crystallise or unmix.", "cell": "Number 4 of 6. One cell's values scatter about the glass's.", "atoms_in_the_cell": {"Se": 21, "Te": 79}, "structure": {"method": "A learned potential's quench, last relaxed in r²SCAN+rVV10 by our DFT code.", "cubic_cell_side_angstrom": 15.176, "positions_angstrom": {"Se": [[2.82, 4.39, 7.75], [2.46, 3.43, 13.36], [4.2, 9.85, 0.9], [0.73, 1.89, 7.92], [1.63, 2.12, 1.93], [3.57, 9.16, 4.44], [2.14, 11.76, 11.17], [12.98, 6.8, 1.17], [8.07, 0.96, 10.3], [13.98, 11.59, 5.76], [0.88, 11.98, 1.14], [6.64, 4.07, 8.97], [11.41, 5.12, 12.13], [10.79, 1.04, 8.04], [13.98, 12.31, 12.73], [9.2, 12.44, 2.98], [13.33, 0.62, 10.57], [0.8, 10.38, 5.44], [5.22, 6.79, 14.51], [11.41, 10.33, 13.91], [0.65, 8.86, 14.36]], "Te": [[5.26, 6.15, 10.58], [6.02, 9.95, 9.77], [5.73, 1.38, 11.25], [10.57, 6.78, 6.6], [1.79, 5.8, 13.96], [8.79, 0.47, 0.25], [1.15, 14.0, 7.03], [1.08, 5.82, 4.76], [14.74, 3.45, 4.55], [12.96, 7.65, 5.42], [14.48, 5.92, 8.17], [12.29, 3.6, 0.7], [7.12, 2.34, 6.94], [13.81, 12.64, 0.1], [5.7, 7.78, 4.1], [12.05, 14.03, 8.86], [4.88, 0.27, 5.6], [2.49, 11.48, 7.42], [8.2, 11.31, 8.71], [11.9, 9.6, 3.73], [10.78, 7.89, 1.88], [9.7, 8.92, 12.51], [2.64, 0.18, 8.91], [14.44, 13.88, 3.57], [7.68, 7.65, 10.12], [5.78, 14.59, 13.27], [12.41, 0.84, 13.03], [9.8, 13.74, 12.43], [0.33, 2.58, 10.4], [7.65, 4.35, 1.35], [4.17, 3.12, 3.82], [12.77, 3.77, 8.63], [7.24, 12.71, 11.93], [1.76, 7.35, 11.22], [13.12, 0.48, 5.21], [13.4, 7.82, 13.95], [3.92, 8.92, 12.06], [4.77, 11.19, 5.74], [7.24, 13.86, 4.03], [8.97, 4.71, 9.76], [11.01, 4.06, 6.5], [3.32, 11.0, 13.81], [1.46, 6.04, 2.05], [9.81, 6.42, 13.7], [4.07, 13.88, 1.61], [3.71, 6.79, 7.58], [8.31, 5.18, 3.85], [0.89, 9.4, 1.65], [10.63, 0.73, 3.99], [1.65, 8.35, 8.52], [12.71, 10.09, 7.61], [6.9, 7.82, 6.62], [12.34, 4.22, 3.4], [7.36, 7.22, 0.67], [7.57, 1.16, 2.61], [10.1, 12.37, 14.81], [2.87, 14.23, 4.06], [6.14, 13.5, 7.38], [8.78, 9.9, 6.31], [15.14, 1.98, 13.59], [2.97, 3.84, 10.35], [6.71, 10.28, 0.46], [4.13, 5.01, 1.79], [12.26, 11.26, 10.21], [11.58, 0.91, 0.91], [10.77, 12.49, 6.65], [3.55, 1.22, 0.42], [12.75, 7.55, 9.64], [5.86, 4.84, 13.01], [9.6, 2.62, 11.57], [6.02, 4.46, 5.47], [14.99, 0.36, 1.35], [7.66, 10.37, 3.16], [4.19, 12.82, 9.54], [9.22, 14.97, 6.31], [14.13, 5.31, 12.83], [14.33, 9.41, 10.99], [0.41, 13.75, 11.11], [1.91, 15.1, 13.29]]}}, "density": {"method": "The volume that VASP's r²SCAN+rVV10 gave after the learned potential's quench.", "known_error": "It was about 4% under the measured density in 32 chalcogenide glasses and films.", "g_per_cm3": 5.58}, "thermal_conductivity": {"method": "Calculated by the harmonic theory of Allen and Feldman, in r²SCAN+rVV10 without spin, by our plane-wave PAW DFT code. That relaxed the cell's atoms again at its volume, to 0.003 eV/Å, and found its force constants by perturbation theory, at 300 eV and Γ. They were interpolated to 4×4×4 wavevectors, with the long-ranged forces of the Born charges. A mode's diffusivity sums its couplings to the others by the heat flux, and we gave that sum's delta function a Gaussian's standard deviation of 0.26 meV, which is four spacings of the lower half of the modes. The modes have Bose–Einstein statistics, and the structure is frozen at every temperature. Anharmonicity, the long free paths of sound waves, any electrons' heat and a film's interfaces are left out.", "known_error": "It usually reads low, and it failed its check on changes. For about 35 chalcogenide glasses and films at room temperature, it gave a median of about 0.75 of the measured value, and 0.6 to 1.15 for eight in ten. Most bulk selenides read about 0.7, as did Ge₂Sb₂Te₅, the best-measured film, while one laboratory's films and two Te-rich glasses mostly read high. It followed the changes among bulk Ge–Ga–Se glasses, but among like tellurides it did worse than assuming none. Other temperatures are unchecked, and many such glasses soften or crystallise below 600 K.", "cautions": ["Some of these results are doubtful; see the notes after them."], "at_300_k_w_per_m_k": 0.15, "along_x_y_and_z_at_300_k_w_per_m_k": [0.139, 0.154, 0.159], "by_temperature_w_per_m_k": {"100 K": 0.142, "150 K": 0.147, "200 K": 0.149, "250 K": 0.15, "300 K": 0.15, "400 K": 0.151, "500 K": 0.151, "600 K": 0.151}, "notes_on_the_results": {"cautions": ["In this cell, some interpolated modes away from Γ are imaginary, and are left out."]}}, "dielectric_response": {"method": "Perturbation theory in r²SCAN+rVV10 by our DFT code, on one shifted k-point, with the ions' part from the harmonic modes at Γ. One soft mode can dominate that part in a cell.", "known_error": "These weren't checked against measurements, and defect levels in a quenched cell's gap can inflate them. In 99 chalcogenide cells the electronic constant was a median 6% above that of a method in VASP, and the static one 9%. In this cell, the program warned that the k-points may be too few for this response.", "electronic_dielectric_constant": 21.8, "static_dielectric_constant": 120.0, "mean_born_charges_e": {"Se": -1.59, "Te": 0.42}}, "run_times": ["r²SCAN+rVV10 relaxation, perturbation theory with a field and Allen–Feldman sums in our DFT code (100 atoms): 3,745 s on 16 vCPUs (AMD EPYC)."]}